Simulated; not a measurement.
{"formula": "Cs2ZrF6", "space_group": "P-3m1", "property": "point defect", "of": {"defect": "Al on Zr's site"}, "method": {"name": "DD-RSH-CAM supercell at one k-point, with the atoms held where r²SCAN left them after a search in PBEsol, and corrected for its size", "program": "VASP 6.6.1, with our DFT code for the band gap and the permittivities, and pydefect 0.10.1 for the correction", "known_error": "Four deep acceptors' levels were 0.4 to 1.2 eV deeper than measured."}, "notes": ["Charges from +1 to −1 were calculated, in a supercell of 54 atoms whose images lie 10.0 Å apart. There, at one mean-value k-point, away from Γ, VASP relaxed ten defect structures with PBEsol, and then, with r²SCAN, the best at each charge that the defect held. A relaxation stops, often at its first step in the second functional, once it is predicted to gain under 4 meV more in the first or 8 meV in the second, and that gain is counted. One that runs out of steps may have up to 50 meV left. The size correction (after Kumagai and Oba) uses a static permittivity of 7.5 to 7.6 by axis.", "VASP then ran DD-RSH-CAM on four of the defect's structures and on the perfect cell, with the atoms held. Those are the states that were stable in r²SCAN or might become so, and the hybrid hasn't tested any other charge. The valence-band top is the perfect cell's highest level, moved by r²SCAN's step from its k-point to the true top, and the gap of 13.3 eV is DD-RSH-CAM's by our DFT code. DD-RSH-CAM's share of exact exchange falls from 100% at short range to 44% at long range, which is the inverse of the crystal's electronic permittivity, and is half way between at 0.4 Å. Where a band edge is made of d levels whose shell isn't full, DD-RSH-CAM's gap can be far too wide: by 1 to 3 eV in the monoxides from MnO to NiO (Liu et al., 2020, J. Phys.: Condens. Matter 32, 015502). In our tests it is 0.7 eV too wide in TiO₂, whose shell is empty, and in LiCoO₂, whose cobalt has no moment, it is 6.5 eV where HSE06 gives 4.2.", "Each charge's spin was chosen at a k-point that splits degenerate levels, and in PBEsol unless another came close there, so a higher one may be the true one. Only the nearest neighbours are listed, so longer bonds may be left out.", "The remaining notes are on the crystal's structure and ground state.", "The gap of a halide in r²SCAN is typically 25 to 35% too narrow, by our tests."], "caution": "Some of these results are doubtful; see the notes after them.", "structure": {"cell": {"a": 6.4, "c": 4.977}, "sites": [["Cs", "2d", "1/3", "2/3", 0.3023], ["Zr", "1a", 0, 0, 0], ["F", "6i", 0.1521, 0.8479, 0.7771]], "relaxed_in": "r²SCAN", "starting_structure": "a measured one from the Crystallography Open Database"}, "values": {"host_band_gap_eV": 13.3, "stable_charges": [1, 0, -1], "further_charges_may_be_stable": true, "transition_levels": [{"charges": "+1/0", "above_valence_band_eV": 2.16, "below_conduction_band_eV": 11.14}, {"charges": "0/-1", "above_valence_band_eV": 5.08, "below_conduction_band_eV": 8.22}]}, "ground_state": {"method": "r²SCAN", "program": "our DFT code", "energy_above_hull_meV_per_atom": 0, "magnetic_order": "none"}, "notes_on_the_results": {"notes": ["As the Fermi level rises through the gap, the defect's charge goes from +1 to 0, then −1. (+1/0) lies 2.16 eV above the valence-band top and 11.14 eV below the conduction-band bottom. (0/−1) lies 5.08 eV above the valence-band top and 8.22 eV below the conduction-band bottom.", "Counting from the valence-band top, the study from r²SCAN's energies, in HSE06's gap of 9.2 eV, has (0/−1) at 3.90 eV. That puts (0/−1) 5.32 eV below HSE06's conduction-band bottom. That study's energy at a charge of 0 isn't plain r²SCAN's, whose self-interaction tends to spread a carrier. The trapped hole's energy is taken from its orbital, as calculated in the same structure without that carrier.", "At a charge of −1, it has 6 F at 1.84 Å, where Zr had 6 F at 2.02 Å. At a charge of 0, with one unpaired electron and 98% of the atoms' spin on two F, it has 6 F at 1.76 to 1.91 Å, where Zr had 6 F at 2.02 Å, and lies 0.3 Å off the site. At a charge of +1, with two unpaired electrons and 90% of the atoms' spin on two F, it has 6 F at 1.80 Å, where Zr had 6 F at 2.02 Å.", "At a charge of +1, DD-RSH-CAM leaves a force of 2.5 eV/Å, net of any in the perfect cell, on an atom, so that state might gain up to some tenths of an eV by relaxing. With self-interaction taken out, the study in r²SCAN traps a hole 3.90 eV from the valence-band top, at a charge of 0. Methods can differ by half an eV or more on such a carrier, even on one structure.", "No starting structure put a second hole into the first one's distortion, so a state with two may lie lower than any here, which would deepen its level or add one.", "In the study in r²SCAN, the last hole at a charge of +1 is bound hardly more deeply, if at all, than one that traps itself in the perfect crystal, which gains 1.92 eV with its self-interaction avoided. So it may belong or pass to the host, and that charge may not be stable.", "The remaining notes are on the crystal's structure and ground state.", "Learned potentials relaxed some other structures of this formula and put them higher, and DFT didn't calculate them, so one may still be lower."]}, "run_times": {"this_property": ["Our DFT code, r²SCAN DFPT permittivity and Born charges with their ground state (9 atoms, 60 k-points, further k-points of its own for the field's response): 12 s on 4 vCPUs (AMD EPYC).", "Our DFT code, RPA@r²SCAN dielectric matrix at one q-point with its ground state (9 atoms, 9 k-points, 736 empty bands, 150 eV screening cutoff): 14 s on 16 vCPUs (Intel Xeon).", "Our DFT code, DD-RSH-CAM single point (9 atoms, 36 k-points): 21 s on 16 vCPUs (Intel Xeon).", "Our DFT code, DD-RSH-CAM's screened stand-in single point with band energies (9 atoms, 36 k-points, bands at 2 k-points): 30 s on 16 vCPUs (Intel Xeon).", "Our DFT code, r²SCAN single point (9 atoms, 60 k-points): 10 s on 4 vCPUs (Intel Xeon).", "Our DFT code, HSE06 single point with band energies (9 atoms, 36 k-points, bands at 2 k-points): 24 s on 16 vCPUs (Intel Xeon).", "Our DFT code, r²SCAN single point with band energies (9 atoms, 150 k-points, bands at 4 k-points): 12 s on 4 vCPUs (Intel Xeon).", "Our DFT code, r²SCAN DFPT Γ-point phonons, permittivity and Born charges with their ground state (9 atoms, 60 k-points, further k-points of its own for the field's response): 15 s on 16 vCPUs (AMD EPYC).", "pydefect, finite-size charge corrections, 16 runs: 2 s each on 4 vCPUs (Intel Xeon), summing to 32 s.", "Its runs, timed or not, include those on the perfect crystal, and the semilocal search for the defect's structures."]}}